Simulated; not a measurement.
{"material": "amorphous Al₀.₆Zr₀.₄O₁.₇ on 4H-SiC", "family": "amorphous insulators on GaN and silicon carbide", "design": {"channel": "4H-SiC", "host": "Al", "guest": "Zr", "share": 0.4, "nitrogen": 0}, "what": "one periodic stack of amorphous Al₀.₆Zr₀.₄O₁.₇ and 4H-SiC(0001), with two interfaces", "formula": "Al24Zr16C120H24O80Si120", "method": "Quenched from the melt with the learned potential PET-MAD, and partly relaxed in r²SCAN with the channel's inner planes held. The barriers use this stack's line-up, HSE06 edges for the channel, and dielectric-dependent PBE0 edges for the vibrating glass. The channel is two mirrored halves, whose backs are capped with hydrogen and face each other across a gap.", "check_against_measurements": {"summary": "Barriers for holes were compared with 18 photoemission values from three groups, mostly of simple oxides on GaN. A change of insulator within one group's values was 0.63 eV off, against 1.03 eV for predicting no change, but among the metal oxides alone it was hardly better than predicting no change. Barriers for electrons failed the same check (1.6 eV off, no better than no change), and oxynitrides, the interface's own dipole and the other properties are unchecked.", "properties": {"barrier for holes": {"bar": "missed, with an error in a change of 0.63 eV, where 0.5 was allowed and predicting no change gives 1.03", "least_change_taken_as_resolved": "0.65 eV"}}, "failed": {"barrier for electrons": "an error in a change of 1.63 eV, against a bar of 0.50 and 1.60 for predicting no change"}}, "known_limit": "Against 12 measured cases on GaN and SiC, ten of this method's conduction edges were within about 0.8 eV, as often high as low. MgO's was about 3 eV too low, and that of an oxide of Al and Ti 1.5 eV too high. So a change in the barrier for electrons between insulators was no better than predicting none.", "caveats": ["By our own rule, a cell is partly crystallised if its cations' strongest Bragg peak is over half a perfect crystal's. Glassy ones have 0.15 to 0.4 of it, and some lie between.", "The hybrid's gaps of these glasses can miss those of real films by about 2 eV either way. Silica's is 9.9 eV against a measured 8.9 (Afanas'ev and Stesmans, 2000), and MgO's barriers on GaN are 2.3 eV for holes and 0.1 for electrons, against a measured 1.2 and 2.8 (Supardan and colleagues, 2019)."], "against_photoemission": "This very pair wasn't compared. In the check's Al₂O₃ on 4H-SiC, the insulator's conduction edge over the channel's valence edge is 0.82 eV below one group's measured value, and the barrier for holes is 0.71 eV above one group's measured value. This design may miss by another amount.", "quench_ps": 14.1, "partly_crystallised": false, "strongest_bragg_peak_of_the_cations": 0.205, "barriers_ev": {"electrons": 1.487, "holes": 2.014}, "r2scan_gap_at_one_k_point_ev": 3.013, "largest_force_left_ev_angstrom": 0.159, "structure_from_learned_potential": {"lattice_angstrom": [[9.228, 5.328, 0.0], [-9.228, 5.328, 0.0], [0.0, 0.0, 45.676]], "sites_fractional": [["Si", 0.9961, 0.4992, 0.599], ["Si", 0.1727, 0.8338, 0.6002], ["Si", 0.0079, 0.0045, 0.5984], ["Si", 0.1663, 0.3382, 0.6011], ["Si", 0.332, 0.6652, 0.6015], ["Si", 0.3389, 0.1738, 0.5991], ["Si", 0.5054, 0.5012, 0.6005], ["Si", 0.6718, 0.835, 0.6019], ["Si", 0.4975, 0.0003, 0.6], ["Si", 0.6651, 0.3334, 0.5973], ["Si", 0.8406, 0.6719, 0.6002], ["Si", 0.8311, 0.1659, 0.6003], ["C", 0.1665, 0.6649, 0.5862], ["C", 0.335, 0.0033, 0.586], ["C", 0.1709, 0.1731, 0.5863], ["C", 0.336, 0.5017, 0.5873], ["C", 0.5013, 0.8336, 0.5884], ["C", 0.5017, 0.3356, 0.5847], ["C", 0.6712, 0.6704, 0.5871], ["C", 0.8369, 0.002, 0.587], ["C", 0.6658, 0.165, 0.5858], ["C", 0.8324, 0.5013, 0.5856], ["C", 0.0066, 0.8373, 0.5861], ["C", 0.9977, 0.3326, 0.5866], ["Si", 0.1667, 0.6662, 0.5449], ["Si", 0.3336, 0.0005, 0.5447], ["Si", 0.1675, 0.1682, 0.5448], ["Si", 0.3337, 0.5003, 0.5455], ["Si", 0.5001, 0.8329, 0.5457], ["Si", 0.5, 0.3337, 0.5441], ["Si", 0.6674, 0.6675, 0.5454], ["Si", 0.8337, 0.0002, 0.5451], ["Si", 0.6663, 0.166, 0.5445], ["Si", 0.8331, 0.5005, 0.5444], ["Si", 0.0012, 0.8339, 0.5448], ["Si", 0.9996, 0.333, 0.545], ["C", 0.1667, 0.5, 0.5312], ["C", 0.3333, 0.8333, 0.5312], ["C", 0.1667, 1.0, 0.5312], ["C", 0.3333, 0.3333, 0.5312], ["C", 0.5, 0.6667, 0.5312], ["C", 0.5, 0.1667, 0.5312], ["C", 0.6667, 0.5, 0.5312], ["C", 0.8333, 0.8333, 0.5312], ["C", 0.6667, 1.0, 0.5312], ["C", 0.8333, 0.3333, 0.5312], ["C", 0.0, 0.6667, 0.5312], ["C", 0.0, 0.1667, 0.5312], ["Si", 0.1667, 0.5, 0.4897], ["Si", 0.3333, 0.8333, 0.4897], ["Si", 0.1667, 1.0, 0.4897], ["Si", 0.3333, 0.3333, 0.4897], ["Si", 0.5, 0.6667, 0.4897], ["Si", 0.5, 0.1667, 0.4897], ["Si", 0.6667, 0.5, 0.4897], ["Si", 0.8333, 0.8333, 0.4897], ["Si", 0.6667, 1.0, 0.4897], ["Si", 0.8333, 0.3333, 0.4897], ["Si", 0.0, 0.6667, 0.4897], ["Si", 0.0, 0.1667, 0.4897], ["C", 0.1667, 0.6667, 0.4759], ["C", 0.3333, 0.0, 0.4759], ["C", 0.1667, 0.1667, 0.4759], ["C", 0.3333, 0.5, 0.4759], ["C", 0.5, 0.8333, 0.4759], ["C", 0.5, 0.3333, 0.4759], ["C", 0.6667, 0.6667, 0.4759], ["C", 0.8333, 0.0, 0.4759], ["C", 0.6667, 0.1667, 0.4759], ["C", 0.8333, 0.5, 0.4759], ["C", 0.0, 0.8333, 0.4759], ["C", 0.0, 0.3333, 0.4759], ["Si", 0.1667, 0.6667, 0.4346], ["Si", 0.3333, 0.0, 0.4346], ["Si", 0.1667, 0.1667, 0.4346], ["Si", 0.3333, 0.5, 0.4346], ["Si", 0.5, 0.8333, 0.4346], ["Si", 0.5, 0.3333, 0.4346], ["Si", 0.6667, 0.6667, 0.4346], ["Si", 0.8333, 0.0, 0.4346], ["Si", 0.6667, 0.1667, 0.4346], ["Si", 0.8333, 0.5, 0.4346], ["Si", 0.0, 0.8333, 0.4346], ["Si", 0.0, 0.3333, 0.4346], ["C", 1.0, 0.5, 0.4209], ["C", 0.1667, 0.8333, 0.4209], ["C", 0.0, 0.0, 0.4209], ["C", 0.1667, 0.3333, 0.4209], ["C", 0.3333, 0.6667, 0.4209], ["C", 0.3333, 0.1667, 0.4209], ["C", 0.5, 0.5, 0.4209], ["C", 0.6667, 0.8333, 0.4209], ["C", 0.5, 1.0, 0.4209], ["C", 0.6667, 0.3333, 0.4209], ["C", 0.8333, 0.6667, 0.4209], ["C", 0.8333, 0.1667, 0.4209], ["Si", 1.0, 0.5, 0.3795], ["Si", 0.1667, 0.8333, 0.3795], ["Si", 0.0, 0.0, 0.3795], ["Si", 0.1667, 0.3333, 0.3795], ["Si", 0.3333, 0.6667, 0.3795], ["Si", 0.3333, 0.1667, 0.3795], ["Si", 0.5, 0.5, 0.3795], ["Si", 0.6667, 0.8333, 0.3795], ["Si", 0.5, 1.0, 0.3795], ["Si", 0.6667, 0.3333, 0.3795], ["Si", 0.8333, 0.6667, 0.3795], ["Si", 0.8333, 0.1667, 0.3795], ["C", 0.1667, 0.6667, 0.3657], ["C", 0.3333, 0.0, 0.3657], ["C", 0.1667, 0.1667, 0.3657], ["C", 0.3333, 0.5, 0.3657], ["C", 0.5, 0.8333, 0.3657], ["C", 0.5, 0.3333, 0.3657], ["C", 0.6667, 0.6667, 0.3657], ["C", 0.8333, 0.0, 0.3657], ["C", 0.6667, 0.1667, 0.3657], ["C", 0.8333, 0.5, 0.3657], ["C", 0.0, 0.8333, 0.3657], ["C", 0.0, 0.3333, 0.3657], ["H", 0.1667, 0.6667, 0.3422], ["H", 0.3333, 0.0, 0.3422], ["H", 0.1667, 0.1667, 0.3422], ["H", 0.3333, 0.5, 0.3422], ["H", 0.5, 0.8333, 0.3422], ["H", 0.5, 0.3333, 0.3422], ["H", 0.6667, 0.6667, 0.3422], ["H", 0.8333, 0.0, 0.3422], ["H", 0.6667, 0.1667, 0.3422], ["H", 0.8333, 0.5, 0.3422], ["H", 0.0, 0.8333, 0.3422], ["H", 0.0, 0.3333, 0.3422], ["Si", 0.9986, 0.5059, 0.9991], ["Si", 0.1676, 0.838, 0.0007], ["Si", 0.001, 0.0076, 0.0001], ["Si", 0.1668, 0.3377, 0.0014], ["Si", 0.339, 0.674, 0.9997], ["Si", 0.3377, 0.1661, 0.9995], ["Si", 0.4902, 0.4951, 0.9976], ["Si", 0.6661, 0.8359, 0.9996], ["Si", 0.5057, 0.0046, 0.0017], ["Si", 0.6656, 0.3398, 0.0001], ["Si", 0.8327, 0.6727, 0.9992], ["Si", 0.833, 0.1737, 0.0004], ["C", 0.1678, 0.6698, 0.0129], ["C", 0.336, 0.0017, 0.0146], ["C", 0.17, 0.1699, 0.0133], ["C", 0.3327, 0.5035, 0.0138], ["C", 0.5037, 0.838, 0.0148], ["C", 0.4984, 0.3355, 0.0135], ["C", 0.6618, 0.6653, 0.0121], ["C", 0.8327, 0.0041, 0.0135], ["C", 0.6687, 0.1743, 0.0141], ["C", 0.8328, 0.5057, 0.0136], ["C", 0.9991, 0.8385, 0.0132], ["C", 0.9999, 0.3385, 0.0138], ["Si", 0.1669, 0.6669, 0.0547], ["Si", 0.3338, 0.0003, 0.0554], ["Si", 0.1675, 0.1669, 0.055], ["Si", 0.3337, 0.5008, 0.055], ["Si", 0.5007, 0.8339, 0.0555], ["Si", 0.4997, 0.334, 0.0549], ["Si", 0.6652, 0.6657, 0.0543], ["Si", 0.833, 0.0005, 0.055], ["Si", 0.6672, 0.1682, 0.0553], ["Si", 0.8331, 0.5011, 0.0549], ["Si", 0.9995, 0.8341, 0.0549], ["Si", 0.9999, 0.3345, 0.0551], ["C", 0.1667, 0.5, 0.0688], ["C", 0.3333, 0.8333, 0.0688], ["C", 0.1667, 1.0, 0.0688], ["C", 0.3333, 0.3333, 0.0688], ["C", 0.5, 0.6667, 0.0688], ["C", 0.5, 0.1667, 0.0688], ["C", 0.6667, 0.5, 0.0688], ["C", 0.8333, 0.8333, 0.0688], ["C", 0.6667, 1.0, 0.0688], ["C", 0.8333, 0.3333, 0.0688], ["C", 0.0, 0.6667, 0.0688], ["C", 0.0, 0.1667, 0.0688], ["Si", 0.1667, 0.5, 0.1102], ["Si", 0.3333, 0.8333, 0.1102], ["Si", 0.1667, 1.0, 0.1102], ["Si", 0.3333, 0.3333, 0.1102], ["Si", 0.5, 0.6667, 0.1102], ["Si", 0.5, 0.1667, 0.1102], ["Si", 0.6667, 0.5, 0.1102], ["Si", 0.8333, 0.8333, 0.1102], ["Si", 0.6667, 1.0, 0.1102], ["Si", 0.8333, 0.3333, 0.1102], ["Si", 0.0, 0.6667, 0.1102], ["Si", 0.0, 0.1667, 0.1102], ["C", 0.1667, 0.6667, 0.1241], ["C", 0.3333, 0.0, 0.1241], ["C", 0.1667, 0.1667, 0.1241], ["C", 0.3333, 0.5, 0.1241], ["C", 0.5, 0.8333, 0.1241], ["C", 0.5, 0.3333, 0.1241], ["C", 0.6667, 0.6667, 0.1241], ["C", 0.8333, 0.0, 0.1241], ["C", 0.6667, 0.1667, 0.1241], ["C", 0.8333, 0.5, 0.1241], ["C", 0.0, 0.8333, 0.1241], ["C", 0.0, 0.3333, 0.1241], ["Si", 0.1667, 0.6667, 0.1654], ["Si", 0.3333, 0.0, 0.1654], ["Si", 0.1667, 0.1667, 0.1654], ["Si", 0.3333, 0.5, 0.1654], ["Si", 0.5, 0.8333, 0.1654], ["Si", 0.5, 0.3333, 0.1654], ["Si", 0.6667, 0.6667, 0.1654], ["Si", 0.8333, 0.0, 0.1654], ["Si", 0.6667, 0.1667, 0.1654], ["Si", 0.8333, 0.5, 0.1654], ["Si", 0.0, 0.8333, 0.1654], ["Si", 0.0, 0.3333, 0.1654], ["C", 1.0, 0.5, 0.179], ["C", 0.1667, 0.8333, 0.179], ["C", 0.0, 0.0, 0.179], ["C", 0.1667, 0.3333, 0.179], ["C", 0.3333, 0.6667, 0.179], ["C", 0.3333, 0.1667, 0.179], ["C", 0.5, 0.5, 0.179], ["C", 0.6667, 0.8333, 0.179], ["C", 0.5, 1.0, 0.179], ["C", 0.6667, 0.3333, 0.179], ["C", 0.8333, 0.6667, 0.179], ["C", 0.8333, 0.1667, 0.179], ["Si", 1.0, 0.5, 0.2205], ["Si", 0.1667, 0.8333, 0.2205], ["Si", 0.0, 0.0, 0.2205], ["Si", 0.1667, 0.3333, 0.2205], ["Si", 0.3333, 0.6667, 0.2205], ["Si", 0.3333, 0.1667, 0.2205], ["Si", 0.5, 0.5, 0.2205], ["Si", 0.6667, 0.8333, 0.2205], ["Si", 0.5, 1.0, 0.2205], ["Si", 0.6667, 0.3333, 0.2205], ["Si", 0.8333, 0.6667, 0.2205], ["Si", 0.8333, 0.1667, 0.2205], ["C", 0.1667, 0.6667, 0.2343], ["C", 0.3333, 0.0, 0.2343], ["C", 0.1667, 0.1667, 0.2343], ["C", 0.3333, 0.5, 0.2343], ["C", 0.5, 0.8333, 0.2343], ["C", 0.5, 0.3333, 0.2343], ["C", 0.6667, 0.6667, 0.2343], ["C", 0.8333, 0.0, 0.2343], ["C", 0.6667, 0.1667, 0.2343], ["C", 0.8333, 0.5, 0.2343], ["C", 0.0, 0.8333, 0.2343], ["C", 0.0, 0.3333, 0.2343], ["H", 0.1667, 0.6667, 0.2577], ["H", 0.3333, 0.0, 0.2577], ["H", 0.1667, 0.1667, 0.2577], ["H", 0.3333, 0.5, 0.2577], ["H", 0.5, 0.8333, 0.2577], ["H", 0.5, 0.3333, 0.2577], ["H", 0.6667, 0.6667, 0.2577], ["H", 0.8333, 0.0, 0.2577], ["H", 0.6667, 0.1667, 0.2577], ["H", 0.8333, 0.5, 0.2577], ["H", 0.0, 0.8333, 0.2577], ["H", 0.0, 0.3333, 0.2577], ["O", 0.8708, 0.6812, 0.6349], ["O", 0.0273, 0.5776, 0.6865], ["O", 0.2496, 0.7504, 0.8017], ["O", 0.2868, 0.1436, 0.7305], ["O", 0.8396, 0.1853, 0.9643], ["O", 0.9562, 0.4469, 0.8395], ["Al", 0.0143, 0.0081, 0.7706], ["O", 0.0588, 0.7619, 0.8522], ["O", 0.6289, 0.4581, 0.9168], ["O", 0.9943, 0.026, 0.9639], ["Al", 0.8126, 0.4703, 0.8313], ["O", 0.612, 0.6548, 0.783], ["Al", 0.9687, 0.5425, 0.7251], ["O", 0.0194, 0.2119, 0.8627], ["O", 0.9192, 0.897, 0.8036], ["Al", 0.8524, 0.7954, 0.7286], ["Al", 0.657, 0.1657, 0.6522], ["O", 0.4955, 0.0125, 0.6371], ["Al", 0.1323, 0.004, 0.7099], ["Zr", 0.9762, 0.3517, 0.8801], ["Zr", 0.3481, 0.9641, 0.9392], ["O", 0.9197, 0.8757, 0.6928], ["O", 0.5506, 0.6168, 0.848], ["O", 0.609, 0.2097, 0.6846], ["O", 0.6538, 0.6775, 0.7221], ["O", 0.9828, 0.4948, 0.6352], ["O", 0.5192, 0.4882, 0.6351], ["O", 0.7338, 0.4994, 0.677], ["O", 0.7523, 0.4889, 0.7984], ["Al", 0.3826, 0.4661, 0.8376], ["O", 0.8491, 0.0464, 0.9214], ["O", 0.3664, 0.6874, 0.965], ["O", 0.3458, 0.1867, 0.6354], ["O", 0.0964, 0.3032, 0.9148], ["O", 0.4172, 0.3816, 0.8082], ["O", 0.8618, 0.3418, 0.7277], ["Zr", 0.8579, 0.8613, 0.9315], ["Al", 0.5125, 0.7378, 0.9376], ["Al", 0.3034, 0.7049, 0.8987], ["O", 0.4152, 0.8735, 0.6914], ["O", 0.1771, 0.8543, 0.9655], ["O", 0.215, 0.4509, 0.699], ["Al", 0.9052, 0.5776, 0.6597], ["O", 0.5215, 0.0103, 0.966], ["Zr", 0.2956, 0.3336, 0.716], ["O", 0.6618, 0.7434, 0.9131], ["O", 0.2497, 0.5071, 0.8321], ["O", 0.4735, 0.3985, 0.6915], ["Al", 0.0638, 0.8036, 0.8907], ["Al", 0.666, 0.5201, 0.7111], ["O", 0.4188, 0.4642, 0.7486], ["Al", 0.526, 0.6573, 0.7495], ["Zr", 0.1765, 0.6381, 0.8372], ["Zr", 0.1598, 0.177, 0.8847], ["O", 0.1455, 0.0437, 0.8483], ["O", 0.6314, 0.0802, 0.7364], ["Al", 0.4846, 0.3048, 0.9369], ["Al", 0.2643, 0.742, 0.7641], ["O", 0.6885, 0.0965, 0.88], ["O", 0.6347, 0.9233, 0.8216], ["Al", 0.4679, 0.9171, 0.7271], ["Zr", 0.6797, 0.1084, 0.9232], ["O", 0.8527, 0.6224, 0.7274], ["Al", 0.5618, 0.3862, 0.6589], ["Zr", 0.6778, 0.6022, 0.8815], ["Zr", 0.8587, 0.1318, 0.7355], ["Zr", 0.5678, 0.4197, 0.7769], ["Al", 0.9989, 0.8789, 0.8367], ["O", 0.0405, 0.906, 0.7419], ["O", 0.1301, 0.5579, 0.8852], ["O", 0.055, 0.9598, 0.9043], ["O", 0.7144, 0.4648, 0.8604], ["O", 0.2282, 0.9812, 0.68], ["O", 0.8371, 0.6846, 0.9628], ["O", 0.1975, 0.8359, 0.6351], ["O", 0.3586, 0.1582, 0.9639], ["O", 0.6956, 0.8486, 0.6377], ["O", 0.806, 0.1539, 0.6367], ["Al", 0.1923, 0.0953, 0.6571], ["O", 0.8313, 0.3314, 0.9135], ["O", 0.6525, 0.3161, 0.6335], ["O", 0.3324, 0.3076, 0.8588], ["O", 0.1551, 0.3295, 0.9653], ["O", 0.8262, 0.0882, 0.6939], ["O", 0.1904, 0.0574, 0.7887], ["O", 0.6167, 0.3692, 0.7358], ["O", 0.5044, 0.1523, 0.9198], ["O", 0.6596, 0.3505, 0.9639], ["O", 0.4521, 0.0922, 0.8396], ["O", 0.1331, 0.1518, 0.6878], ["Zr", 0.5346, 0.9748, 0.8518], ["O", 0.8218, 0.9315, 0.7502], ["Al", 0.6711, 0.2509, 0.7206], ["Zr", 0.858, 0.9744, 0.6647], ["O", 0.0285, 0.0198, 0.6352], ["O", 0.3248, 0.2877, 0.9179], ["O", 0.824, 0.7885, 0.8543], ["O", 0.4794, 0.8727, 0.9183], ["O", 0.9788, 0.5108, 0.9637], ["Al", 0.3197, 0.0721, 0.7621], ["Al", 0.3335, 0.9111, 0.663], ["Al", 0.9893, 0.1849, 0.9454], ["O", 0.3331, 0.9237, 0.75], ["O", 0.2185, 0.816, 0.9075], ["O", 0.6672, 0.8328, 0.9634], ["O", 0.4669, 0.2006, 0.7832], ["O", 0.3168, 0.6569, 0.6375], ["O", 0.4374, 0.7584, 0.7484], ["Al", 0.2869, 0.4163, 0.9349], ["O", 0.1526, 0.3477, 0.6367], ["O", 0.3648, 0.7787, 0.8626], ["Zr", 0.1612, 0.5075, 0.6633], ["O", 0.4553, 0.4648, 0.9618], ["Zr", 0.3326, 0.1698, 0.8233], ["Zr", 0.8257, 0.5022, 0.9357], ["Zr", 0.6983, 0.7826, 0.818], ["O", 0.3648, 0.5886, 0.9158], ["O", 0.8901, 0.6819, 0.9066], ["O", 0.0499, 0.1805, 0.7533], ["O", 0.1134, 0.6115, 0.7479]]}, "structure_after_r2scan": {"lattice_angstrom": [[9.228, 5.328, 0.0], [-9.228, 5.328, 0.0], [0.0, 0.0, 45.676]], "sites_fractional": [["Si", 0.9949, 0.4971, 0.5996], ["Si", 0.1686, 0.8348, 0.5987], ["Si", 0.0055, 0.9998, 0.5988], ["Si", 0.1646, 0.3368, 0.6009], ["Si", 0.3288, 0.6662, 0.6017], ["Si", 0.3363, 0.1692, 0.6], ["Si", 0.502, 0.4984, 0.6008], ["Si", 0.6713, 0.8317, 0.6017], ["Si", 0.4962, 0.9948, 0.5991], ["Si", 0.6608, 0.3263, 0.5977], ["Si", 0.8368, 0.6654, 0.6005], ["Si", 0.8308, 0.1644, 0.6003], ["C", 0.1641, 0.665, 0.5865], ["C", 0.3346, 0.0015, 0.5855], ["C", 0.1691, 0.1703, 0.587], ["C", 0.3343, 0.502, 0.5879], ["C", 0.5, 0.8296, 0.5879], ["C", 0.4987, 0.3325, 0.5852], ["C", 0.6688, 0.6658, 0.5871], ["C", 0.8363, 0.9999, 0.5871], ["C", 0.6638, 0.1611, 0.5854], ["C", 0.8293, 0.4958, 0.5861], ["C", 0.0012, 0.8323, 0.5855], ["C", 0.9972, 0.3317, 0.5864], ["Si", 0.1662, 0.6661, 0.545], ["Si", 0.3339, 0.0008, 0.5445], ["Si", 0.1673, 0.1678, 0.5451], ["Si", 0.3336, 0.5008, 0.5457], ["Si", 0.4999, 0.8319, 0.5455], ["Si", 0.4993, 0.333, 0.5445], ["Si", 0.6671, 0.6666, 0.5455], ["Si", 0.8339, 0.9999, 0.5453], ["Si", 0.666, 0.1653, 0.5445], ["Si", 0.8324, 0.4993, 0.5448], ["Si", 0.9999, 0.8329, 0.5446], ["Si", 0.9993, 0.3328, 0.5451], ["C", 0.1667, 0.5, 0.5312], ["C", 0.3333, 0.8333, 0.5312], ["C", 0.1667, 1.0, 0.5312], ["C", 0.3333, 0.3333, 0.5312], ["C", 0.5, 0.6667, 0.5312], ["C", 0.5, 0.1667, 0.5312], ["C", 0.6667, 0.5, 0.5312], ["C", 0.8333, 0.8333, 0.5312], ["C", 0.6667, 1.0, 0.5312], ["C", 0.8333, 0.3333, 0.5312], ["C", 0.0, 0.6667, 0.5312], ["C", 0.0, 0.1667, 0.5312], ["Si", 0.1667, 0.5, 0.4897], ["Si", 0.3333, 0.8333, 0.4897], ["Si", 0.1667, 1.0, 0.4897], ["Si", 0.3333, 0.3333, 0.4897], ["Si", 0.5, 0.6667, 0.4897], ["Si", 0.5, 0.1667, 0.4897], ["Si", 0.6667, 0.5, 0.4897], ["Si", 0.8333, 0.8333, 0.4897], ["Si", 0.6667, 1.0, 0.4897], ["Si", 0.8333, 0.3333, 0.4897], ["Si", 0.0, 0.6667, 0.4897], ["Si", 0.0, 0.1667, 0.4897], ["C", 0.1667, 0.6667, 0.4759], ["C", 0.3333, 0.0, 0.4759], ["C", 0.1667, 0.1667, 0.4759], ["C", 0.3333, 0.5, 0.4759], ["C", 0.5, 0.8333, 0.4759], ["C", 0.5, 0.3333, 0.4759], ["C", 0.6667, 0.6667, 0.4759], ["C", 0.8333, 0.0, 0.4759], ["C", 0.6667, 0.1667, 0.4759], ["C", 0.8333, 0.5, 0.4759], ["C", 0.0, 0.8333, 0.4759], ["C", 0.0, 0.3333, 0.4759], ["Si", 0.1667, 0.6667, 0.4346], ["Si", 0.3333, 0.0, 0.4346], ["Si", 0.1667, 0.1667, 0.4346], ["Si", 0.3333, 0.5, 0.4346], ["Si", 0.5, 0.8333, 0.4346], ["Si", 0.5, 0.3333, 0.4346], ["Si", 0.6667, 0.6667, 0.4346], ["Si", 0.8333, 0.0, 0.4346], ["Si", 0.6667, 0.1667, 0.4346], ["Si", 0.8333, 0.5, 0.4346], ["Si", 0.0, 0.8333, 0.4346], ["Si", 0.0, 0.3333, 0.4346], ["C", 1.0, 0.5, 0.4209], ["C", 0.1667, 0.8333, 0.4209], ["C", 0.0, 0.0, 0.4209], ["C", 0.1667, 0.3333, 0.4209], ["C", 0.3333, 0.6667, 0.4209], ["C", 0.3333, 0.1667, 0.4209], ["C", 0.5, 0.5, 0.4209], ["C", 0.6667, 0.8333, 0.4209], ["C", 0.5, 1.0, 0.4209], ["C", 0.6667, 0.3333, 0.4209], ["C", 0.8333, 0.6667, 0.4209], ["C", 0.8333, 0.1667, 0.4209], ["Si", 1.0, 0.5, 0.3795], ["Si", 0.1667, 0.8333, 0.3795], ["Si", 0.0, 0.0, 0.3795], ["Si", 0.1667, 0.3333, 0.3795], ["Si", 0.3333, 0.6667, 0.3795], ["Si", 0.3333, 0.1667, 0.3795], ["Si", 0.5, 0.5, 0.3795], ["Si", 0.6667, 0.8333, 0.3795], ["Si", 0.5, 1.0, 0.3795], ["Si", 0.6667, 0.3333, 0.3795], ["Si", 0.8333, 0.6667, 0.3795], ["Si", 0.8333, 0.1667, 0.3795], ["C", 0.1667, 0.6667, 0.3657], ["C", 0.3333, 0.0, 0.3657], ["C", 0.1667, 0.1667, 0.3657], ["C", 0.3333, 0.5, 0.3657], ["C", 0.5, 0.8333, 0.3657], ["C", 0.5, 0.3333, 0.3657], ["C", 0.6667, 0.6667, 0.3657], ["C", 0.8333, 0.0, 0.3657], ["C", 0.6667, 0.1667, 0.3657], ["C", 0.8333, 0.5, 0.3657], ["C", 0.0, 0.8333, 0.3657], ["C", 0.0, 0.3333, 0.3657], ["H", 0.1667, 0.6667, 0.3422], ["H", 0.3333, 0.0, 0.3422], ["H", 0.1667, 0.1667, 0.3422], ["H", 0.3333, 0.5, 0.3422], ["H", 0.5, 0.8333, 0.3422], ["H", 0.5, 0.3333, 0.3422], ["H", 0.6667, 0.6667, 0.3422], ["H", 0.8333, 0.0, 0.3422], ["H", 0.6667, 0.1667, 0.3422], ["H", 0.8333, 0.5, 0.3422], ["H", 0.0, 0.8333, 0.3422], ["H", 0.0, 0.3333, 0.3422], ["Si", 0.9984, 0.5013, 0.9995], ["Si", 0.1674, 0.836, 0.0006], ["Si", 0.0001, 0.0008, 0.0003], ["Si", 0.1651, 0.3322, 0.001], ["Si", 0.3353, 0.6744, 0.999], ["Si", 0.339, 0.1669, 0.9994], ["Si", 0.4924, 0.5012, 0.9973], ["Si", 0.6657, 0.8314, 0.9995], ["Si", 0.5069, 0.0021, 0.0018], ["Si", 0.6646, 0.3338, 0.0008], ["Si", 0.8317, 0.6665, 0.9995], ["Si", 0.8326, 0.1675, 0.001], ["C", 0.1663, 0.6678, 0.0131], ["C", 0.3367, 0.0005, 0.0141], ["C", 0.1689, 0.1661, 0.0133], ["C", 0.3301, 0.5028, 0.0128], ["C", 0.5024, 0.8338, 0.0144], ["C", 0.4993, 0.3379, 0.0131], ["C", 0.6636, 0.6642, 0.0126], ["C", 0.8322, 0.9994, 0.0136], ["C", 0.6688, 0.1699, 0.0146], ["C", 0.8324, 0.5011, 0.0137], ["C", 0.9989, 0.8339, 0.0133], ["C", 0.9996, 0.3343, 0.0137], ["Si", 0.1668, 0.6665, 0.0547], ["Si", 0.334, 0.0001, 0.0552], ["Si", 0.1673, 0.1662, 0.0549], ["Si", 0.3329, 0.5007, 0.0546], ["Si", 0.5004, 0.833, 0.0553], ["Si", 0.4998, 0.3349, 0.0546], ["Si", 0.6655, 0.6654, 0.0545], ["Si", 0.8326, 0.9994, 0.055], ["Si", 0.6672, 0.1673, 0.0556], ["Si", 0.833, 0.5003, 0.055], ["Si", 0.9996, 0.8333, 0.0549], ["Si", 0.9999, 0.3337, 0.0551], ["C", 0.1667, 0.5, 0.0688], ["C", 0.3333, 0.8333, 0.0688], ["C", 0.1667, 1.0, 0.0688], ["C", 0.3333, 0.3333, 0.0688], ["C", 0.5, 0.6667, 0.0688], ["C", 0.5, 0.1667, 0.0688], ["C", 0.6667, 0.5, 0.0688], ["C", 0.8333, 0.8333, 0.0688], ["C", 0.6667, 1.0, 0.0688], ["C", 0.8333, 0.3333, 0.0688], ["C", 0.0, 0.6667, 0.0688], ["C", 0.0, 0.1667, 0.0688], ["Si", 0.1667, 0.5, 0.1102], ["Si", 0.3333, 0.8333, 0.1102], ["Si", 0.1667, 1.0, 0.1102], ["Si", 0.3333, 0.3333, 0.1102], ["Si", 0.5, 0.6667, 0.1102], ["Si", 0.5, 0.1667, 0.1102], ["Si", 0.6667, 0.5, 0.1102], ["Si", 0.8333, 0.8333, 0.1102], ["Si", 0.6667, 1.0, 0.1102], ["Si", 0.8333, 0.3333, 0.1102], ["Si", 0.0, 0.6667, 0.1102], ["Si", 0.0, 0.1667, 0.1102], ["C", 0.1667, 0.6667, 0.1241], ["C", 0.3333, 0.0, 0.1241], ["C", 0.1667, 0.1667, 0.1241], ["C", 0.3333, 0.5, 0.1241], ["C", 0.5, 0.8333, 0.1241], ["C", 0.5, 0.3333, 0.1241], ["C", 0.6667, 0.6667, 0.1241], ["C", 0.8333, 0.0, 0.1241], ["C", 0.6667, 0.1667, 0.1241], ["C", 0.8333, 0.5, 0.1241], ["C", 0.0, 0.8333, 0.1241], ["C", 0.0, 0.3333, 0.1241], ["Si", 0.1667, 0.6667, 0.1654], ["Si", 0.3333, 0.0, 0.1654], ["Si", 0.1667, 0.1667, 0.1654], ["Si", 0.3333, 0.5, 0.1654], ["Si", 0.5, 0.8333, 0.1654], ["Si", 0.5, 0.3333, 0.1654], ["Si", 0.6667, 0.6667, 0.1654], ["Si", 0.8333, 0.0, 0.1654], ["Si", 0.6667, 0.1667, 0.1654], ["Si", 0.8333, 0.5, 0.1654], ["Si", 0.0, 0.8333, 0.1654], ["Si", 0.0, 0.3333, 0.1654], ["C", 1.0, 0.5, 0.179], ["C", 0.1667, 0.8333, 0.179], ["C", 0.0, 0.0, 0.179], ["C", 0.1667, 0.3333, 0.179], ["C", 0.3333, 0.6667, 0.179], ["C", 0.3333, 0.1667, 0.179], ["C", 0.5, 0.5, 0.179], ["C", 0.6667, 0.8333, 0.179], ["C", 0.5, 1.0, 0.179], ["C", 0.6667, 0.3333, 0.179], ["C", 0.8333, 0.6667, 0.179], ["C", 0.8333, 0.1667, 0.179], ["Si", 1.0, 0.5, 0.2205], ["Si", 0.1667, 0.8333, 0.2205], ["Si", 0.0, 0.0, 0.2205], ["Si", 0.1667, 0.3333, 0.2205], ["Si", 0.3333, 0.6667, 0.2205], ["Si", 0.3333, 0.1667, 0.2205], ["Si", 0.5, 0.5, 0.2205], ["Si", 0.6667, 0.8333, 0.2205], ["Si", 0.5, 1.0, 0.2205], ["Si", 0.6667, 0.3333, 0.2205], ["Si", 0.8333, 0.6667, 0.2205], ["Si", 0.8333, 0.1667, 0.2205], ["C", 0.1667, 0.6667, 0.2343], ["C", 0.3333, 0.0, 0.2343], ["C", 0.1667, 0.1667, 0.2343], ["C", 0.3333, 0.5, 0.2343], ["C", 0.5, 0.8333, 0.2343], ["C", 0.5, 0.3333, 0.2343], ["C", 0.6667, 0.6667, 0.2343], ["C", 0.8333, 0.0, 0.2343], ["C", 0.6667, 0.1667, 0.2343], ["C", 0.8333, 0.5, 0.2343], ["C", 0.0, 0.8333, 0.2343], ["C", 0.0, 0.3333, 0.2343], ["H", 0.1667, 0.6667, 0.2577], ["H", 0.3333, 0.0, 0.2577], ["H", 0.1667, 0.1667, 0.2577], ["H", 0.3333, 0.5, 0.2577], ["H", 0.5, 0.8333, 0.2577], ["H", 0.5, 0.3333, 0.2577], ["H", 0.6667, 0.6667, 0.2577], ["H", 0.8333, 0.0, 0.2577], ["H", 0.6667, 0.1667, 0.2577], ["H", 0.8333, 0.5, 0.2577], ["H", 0.0, 0.8333, 0.2577], ["H", 0.0, 0.3333, 0.2577], ["O", 0.8613, 0.6701, 0.6358], ["O", 0.0017, 0.5324, 0.6878], ["O", 0.2207, 0.6882, 0.8007], ["O", 0.2881, 0.0953, 0.7332], ["O", 0.8378, 0.1648, 0.9647], ["O", 0.9319, 0.3812, 0.8372], ["Al", 0.0037, 0.9453, 0.7694], ["O", 0.045, 0.7096, 0.8528], ["O", 0.6132, 0.4088, 0.9169], ["O", 0.9904, 0.0052, 0.9638], ["Al", 0.7912, 0.411, 0.8306], ["O", 0.5832, 0.5939, 0.7852], ["Al", 0.9477, 0.481, 0.7262], ["O", 0.0013, 0.1552, 0.8622], ["O", 0.902, 0.8399, 0.8031], ["Al", 0.8388, 0.7311, 0.7283], ["Al", 0.6525, 0.1486, 0.6512], ["O", 0.4926, 0.9901, 0.6364], ["Al", 0.156, 0.9501, 0.7116], ["Zr", 0.9307, 0.2764, 0.8782], ["Zr", 0.3447, 0.8934, 0.9395], ["O", 0.8858, 0.7797, 0.6907], ["O", 0.5348, 0.5555, 0.8487], ["O", 0.6104, 0.1611, 0.6859], ["O", 0.635, 0.6135, 0.7245], ["O", 0.9851, 0.4969, 0.6358], ["O", 0.5073, 0.4802, 0.6356], ["O", 0.7097, 0.4635, 0.676], ["O", 0.7296, 0.4305, 0.7981], ["Al", 0.3681, 0.4062, 0.837], ["O", 0.8391, 0.0144, 0.9219], ["O", 0.3574, 0.7065, 0.9631], ["O", 0.3412, 0.1701, 0.6368], ["O", 0.083, 0.2578, 0.9138], ["O", 0.3954, 0.314, 0.8082], ["O", 0.8486, 0.281, 0.7292], ["Zr", 0.8464, 0.8255, 0.9323], ["Al", 0.5032, 0.6886, 0.9391], ["Al", 0.2533, 0.6261, 0.8968], ["O", 0.401, 0.7942, 0.6906], ["O", 0.178, 0.8469, 0.9651], ["O", 0.1898, 0.3911, 0.6975], ["Al", 0.8867, 0.557, 0.6611], ["O", 0.5292, 0.005, 0.966], ["Zr", 0.2665, 0.27, 0.7159], ["O", 0.6513, 0.6976, 0.914], ["O", 0.2383, 0.4519, 0.8311], ["O", 0.4507, 0.3447, 0.692], ["Al", 0.0492, 0.7554, 0.8909], ["Al", 0.6419, 0.4558, 0.7118], ["O", 0.396, 0.4001, 0.7486], ["Al", 0.5043, 0.593, 0.7508], ["Zr", 0.1558, 0.575, 0.8362], ["Zr", 0.1431, 0.1279, 0.8848], ["O", 0.1272, 0.9887, 0.8483], ["O", 0.6196, 0.0138, 0.7353], ["Al", 0.465, 0.2463, 0.9323], ["Al", 0.2473, 0.6828, 0.7635], ["O", 0.6999, 0.0848, 0.8807], ["O", 0.6141, 0.8631, 0.8303], ["Al", 0.4544, 0.8522, 0.7261], ["Zr", 0.6767, 0.0726, 0.9269], ["O", 0.8292, 0.5541, 0.7297], ["Al", 0.533, 0.3598, 0.657], ["Zr", 0.6664, 0.5516, 0.8823], ["Zr", 0.8525, 0.0739, 0.7346], ["Zr", 0.5453, 0.3561, 0.7768], ["Al", 0.9834, 0.8229, 0.8361], ["O", 0.0329, 0.8464, 0.7398], ["O", 0.0906, 0.4873, 0.883], ["O", 0.0416, 0.9136, 0.9043], ["O", 0.7047, 0.4145, 0.861], ["O", 0.2509, 0.9262, 0.6826], ["O", 0.8333, 0.6687, 0.9631], ["O", 0.1916, 0.8581, 0.6343], ["O", 0.3607, 0.1676, 0.9646], ["O", 0.6947, 0.8382, 0.6371], ["O", 0.8072, 0.1584, 0.6358], ["Al", 0.1948, 0.0163, 0.6553], ["O", 0.8215, 0.2948, 0.9162], ["O", 0.6349, 0.2944, 0.6336], ["O", 0.3176, 0.2483, 0.8586], ["O", 0.15, 0.3122, 0.9647], ["O", 0.838, 0.0344, 0.6935], ["O", 0.1774, 0.9911, 0.7892], ["O", 0.5966, 0.303, 0.7362], ["O", 0.4725, 0.0903, 0.9187], ["O", 0.6625, 0.3285, 0.9648], ["O", 0.4316, 0.0231, 0.8442], ["O", 0.1278, 0.0706, 0.6876], ["Zr", 0.5201, 0.9189, 0.8614], ["O", 0.8164, 0.873, 0.7495], ["Al", 0.6583, 0.1887, 0.7219], ["Zr", 0.8611, 0.9103, 0.6654], ["O", 0.0293, 0.997, 0.6351], ["O", 0.3172, 0.2591, 0.9162], ["O", 0.8089, 0.7344, 0.8541], ["O", 0.5017, 0.8533, 0.9155], ["O", 0.9823, 0.4996, 0.9639], ["Al", 0.3144, 0.0137, 0.7638], ["Al", 0.3411, 0.8509, 0.6603], ["Al", 0.9824, 0.156, 0.9457], ["O", 0.3194, 0.865, 0.7485], ["O", 0.1956, 0.7507, 0.9088], ["O", 0.6611, 0.817, 0.9632], ["O", 0.4579, 0.1379, 0.7858], ["O", 0.3069, 0.6758, 0.6385], ["O", 0.4186, 0.6966, 0.7489], ["Al", 0.2709, 0.379, 0.9335], ["O", 0.1564, 0.3566, 0.6363], ["O", 0.336, 0.714, 0.8637], ["Zr", 0.1567, 0.493, 0.6659], ["O", 0.4627, 0.5076, 0.9612], ["Zr", 0.3188, 0.1047, 0.8251], ["Zr", 0.8197, 0.4644, 0.9366], ["Zr", 0.6786, 0.7278, 0.8196], ["O", 0.3412, 0.5531, 0.9172], ["O", 0.8754, 0.637, 0.9067], ["O", 0.0472, 0.1227, 0.7509], ["O", 0.1, 0.5516, 0.7466]]}, "definitions": "The barrier for holes is the channel's valence edge less the insulator's, and that for electrons is the insulator's conduction edge less the channel's. By our own rule, the glass's valence edge passes over one filled level for every 20 anions, which in oxides usually puts it 0.2 to 0.7 eV under the highest, and with nitrogen can put it further. Its conduction edge passes over up to as many empty levels that are spread over fewer than ten atoms.", "run_times": ["r²SCAN and HSE06 on the channel's crystal (8 atoms): 8 s on 16 vCPUs (Intel Xeon).", "melt, quench and vibrations of the glass with PET-MAD, 6 runs (108 atoms): 985 to 3,198 s each on 4 vCPUs (AMD EPYC, Intel Xeon).", "r²SCAN relaxation of the glass in the DFT code, 6 runs (108 atoms): 69 to 282 s each on 16 vCPUs (AMD EPYC, Intel Xeon).", "levels of the glass in the DFT code, once with HSE06 and twice with dielectric-dependent PBE0, 6 runs (108 atoms): 236 to 320 s each on 16 vCPUs (AMD EPYC).", "melt and quench of the insulator on the channel with PET-MAD, 10 runs (288 atoms): 1,378 to 4,915 s each on 16 vCPUs (AMD EPYC, Intel Xeon).", "r²SCAN relaxation of the stack in the DFT code, 10 runs (384 atoms): 168 to 424 s each on 16 vCPUs (AMD EPYC, Intel Xeon)."]}